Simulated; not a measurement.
{"formula": "SrAu3Sn3", "space_group": "Pmmn", "property": "plasma frequency and Fermi velocity", "method": {"name": "r²SCAN", "program": "The DFT code and BoltzTraP2 26.3.1", "known_error": "In our tests on 28 metals, its plasma frequencies missed the measured ones by 13% in the median and were mostly too high, most of all in the magnets Fe and FeSn, at 1.7 and 2.6 times the measured."}, "notes": ["BoltzTraP2 interpolated the bands from 1890 irreducible k-points. The sums over the Fermi surface are at 300 K, without spin–orbit coupling. The plasma frequency is Drude's, unscreened. All electrons are taken to have one mean free path λ, which isn't calculated. Correlations that make electrons heavier are left out."], "values": {"plasma_frequency_eV": 3.77, "rms_fermi_velocity_1e5_m_per_s": 6.39, "resistivity_times_mean_free_path_1e-16_ohm_m2": 24.1, "lowest_plasma_frequency_eV": 3.32, "highest_plasma_frequency_eV": 4.26, "resistivity_times_mean_free_path_along_best_axis_1e-16_ohm_m2": 19.9, "resistivity_times_mean_free_path_along_worst_axis_1e-16_ohm_m2": 30.9}, "structure": {"origin_choice": 2, "cell": {"a": 4.725, "b": 7.505, "c": 9.514}, "sites": [["Sr", "2a", 0.25, 0.25, 0.2177], ["Au", "2b", 0.25, 0.75, 0.4205], ["Au", "4e", 0.25, 0.0314, 0.9127], ["Sn", "2b", 0.25, 0.75, 0.1133], ["Sn", "4e", 0.25, 0.0412, 0.6205]], "relaxed_in": "r²SCAN", "starting_structure": "a calculated one from the Open Quantum Materials Database"}, "ground_state": {"method": "r²SCAN", "program": "dft", "energy_above_hull_meV_per_atom": 26, "magnetic_order": "none"}, "notes_on_the_results": {"notes": ["The plasma frequency is 4.26 eV along a, 3.68 along c and 3.32 along b, with a root mean square of 3.77. On their own k-mesh, these sums have 0.32 states per eV and atom at the Fermi level.", "The resistivity times λ is 19.9 × 10⁻¹⁶ Ω m² along a, 23.8 along c and 30.9 along b, with a harmonic mean of 24.1."]}, "run_times": {"this_property": ["r²SCAN single point with band energies, 10 runs (14 atoms, 140 k-points): from 16 s (bands at 54 k-points) to 64 s (bands at 762 k-points) on 16 vCPUs (AMD EPYC), summing to 5.7 min.", "BoltzTraP2, band interpolation and Boltzmann transport, 5 runs (14 atoms, 6 bands): from 4 s (54 irreducible k-points) to 33 s (1,890 irreducible k-points) on 4 vCPUs (AMD EPYC), summing to 57 s.", "Together these used 96 vCPU-minutes."]}}